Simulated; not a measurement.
{"subject": "A step of wet etching: the Si–N bond of Si(NH₂)₂(OH)–NH₂, attacked in water by HF, with 3 further water molecules", "context": "The cluster is a free molecule that stands for one site of silicon nitride, with no lattice to hold it. The etchant is met in dilute HF. Clusters and etchants are crossed systematically, so this needn't be a workable etch, and one step's rate isn't a film's etch rate.", "cluster_smiles": "N[Si:1](N)(O)[NH2:2]", "etchant_smiles": "[FH:3]", "numbered_atoms": "1 is the centre, 2 leaves it, and 3 or an atom like it attacks. Protons on N, O, S and halogens are free to move, so the names are of the starting forms.", "total_charge": 0, "method": {"search": "A learned potential (OrbMol-v2), with a correction for the solvent that we fitted to DFT, searched at random for the complexes, intermediates and saddles, with protons passing directly or by way of the other molecules. It kept only paths on which the named etchant breaks the named bond, though a water may bind the centre too, and which leave the cluster's other bonds whole. So an attack by another of the molecules, on another bond or on a capping group may be faster. Most of that search ran on a quicker network that we taught to copy the potential, which then refined the lowest. All structures are closed shells, so no path by way of radicals, or of the solid's own electrons and holes, was searched.", "structures_and_vibrations": "B3LYP-D4 in PySCF, in a C-PCM continuum of water with SMD's radii (but at least 2 Å for metals), then converged the lowest candidates, followed each saddle downhill to both its ends by relaxations in short steps, and gave the vibrations, by differences of its forces. Its basis is def2-SVP on H to F, and def2-TZVP on heavier atoms without the main groups' f functions, with diffuse functions on N, chalcogens and halogens. Every structure, vibration and energy here is from DFT or beyond. ", "energies": "Final energies are single points by PySCF, in the def2-TZVPD basis with density fitting, in SMD's continuum of water at 25 °C, with SMD18's radii for Br and I and at least 2 Å for each metal. Elements past Kr have def2's scalar-relativistic core potentials, and there is no other relativity, no spin–orbit coupling and no counterpoise correction. The second continuum is C-PCM, with 1.2 times the van der Waals radii (1.32 Å for H, and at least 2.4 Å for metals) and no surface tensions. The values in a vacuum are on the same structures. There most ions with two or more negative charges don't bind their last electrons, which only the basis holds in. CCSD(T) is a composite estimate of its basis limit in a vacuum, with ωB97M-V's solvation energy added: Hartree–Fock in quadruple zeta, MP2's correlation extrapolated from triple and quadruple zeta (both by PySCF), and Psi4's DLPNO-CCSD(T) less its local MP2 in triple zeta, with its normal cut-offs, but for a tight one on pairs and looser ones on triples. The bases are jun-cc-pV(n+d)Z for H, B to F and Al to Cl, cc-pwCVnZ for the d block, and aug-cc-pwCVnZ less its highest diffuse shell for the heavier p block, with core potentials from Cu on. The d block's outer cores and the heavier p block's d shells are correlated, and other cores are frozen. On 14 small reactions of ours, the local approximation was 0.014 eV (0.6% of their mean size) from canonical CCSD(T) on average, and at most 0.04 eV (3%), and bound every complex a little too weakly.", "charges_and_bond_orders": "Charges, Wiberg's bond orders (both in intrinsic atomic orbitals) and frontier levels are ωB97M-V's in SMD. Atoms are numbered by their lines in that point's own structure, and angles are in degrees.", "free_energies": "A free energy adds to each method's energy the zero-point and thermal terms of a rigid rotor and harmonic oscillator, with Grimme's free-rotor entropy for soft modes, at 1 mol/L. Each state is the lowest arrangement that was found for it, with no symmetry number or entropy of conformers, so values are for one bond. Changes of conformer and of hydrogen bonds, the moves of protons away from an intermediate's centre or within the reactants' and products' complexes, and a metal's uptake of water are all taken to be fast.", "barriers_and_rates": "The barrier is the largest rise in free energy along the path, from the separate reactants, their complex, or any intermediate that is reached before that rise's top. B3LYP-D4, with estimated thermal terms, judges which minima off the path are so reached. But where such a minimum seemed deep enough to raise the barrier, and its way in lay within about 30 kJ/mol of that top, ωB97M-V at 25 °C settles it for all methods. Every method's barrier is along the path that is lowest by ωB97M-V, which needn't be its own lowest. Rates are Eyring's, with no tunnelling or recrossing. The continuum is that of pure water at 25 °C at every temperature, which is a rough stand-in for a hot or concentrated bath, and its own entropy is counted in the energy. Bringing molecules together costs a gas's entropy here, so a barrier from the separate reactants probably grows too fast with temperature, by roughly 15 kJ/mol in 100 K, and these rates give no reliable activation energy."}, "known_errors": "These calculations missed their check against measurements, in every method. On 31 measured rates of molecules in water, ωB97M-V's barriers are 13 kJ/mol (17%) off on average, which is over a hundredfold in rate. It orders 49 of 53 clearly different pairs of molecules' rates rightly, but its differences are about as far off as the measured ones are large. Against 19 etch rates of Si, Ge and their compounds, each taken as one site's barrier, it's 27 kJ/mol (30%) off, and orders only 16 of 21 clear pairs rightly, so it doesn't predict selectivities. Its 22 activation energies are 30 kJ/mol (51%) too low on average. No molecule tested an oxidation, fluoride's attack on Si, or any bond of Si or Ge but Si–O, and nothing tested HfO₂, ZrO₂, a low-k film or any III–V compound but AlN. For Si–N bonds, ωB97M-V's barriers are 38 kJ/mol (40%) too low on average against six etch rates of silicon nitride, and they wrongly make it faster than silica in dilute HF. In our own tests, three new searches in place of the one, with an earlier and less thorough way of following them up, moved 102 barriers by 4 kJ/mol (6%) on average, 13 of them by over 10, and by at most 26. Converging and vibrating the structures again in a triple-zeta basis on every atom moved 21 smaller cases' barriers by 1.2 kJ/mol (1.4%) on average, and by at most 4. The forces leave out the grid's response. Adding it, on a finer grid, moved 34 structures' free energies by 0.3 kJ/mol on average (0.4% of a typical barrier), and by at most 3.", "separate_reactants": {"about": "The zero of every level is the cluster alone at 1 mol/L, and the etchant together with its waters at 1 mol/L, each in the continuum.", "cluster": {"centre": "Si2", "centre's_charge": 1.79, "centre's_neighbours": [{"atoms": "Si2–N4", "group": "NH₂, which leaves", "length_ang": 1.707, "bond_order": 0.83, "charge": -1.06, "hydrogen_bonds_accepted": 0}, {"atoms": "Si2–N1", "group": "NH₂", "length_ang": 1.719, "bond_order": 0.8, "charge": -1.07, "hydrogen_bonds_accepted": 0, "angle_from_the_leaving_atom": 105}, {"atoms": "Si2–N3", "group": "NH₂", "length_ang": 1.716, "bond_order": 0.8, "charge": -1.06, "hydrogen_bonds_accepted": 0, "angle_from_the_leaving_atom": 106}, {"atoms": "Si2–O5", "group": "OH", "length_ang": 1.669, "bond_order": 0.7, "charge": -0.93, "hydrogen_bonds_accepted": 0, "angle_from_the_leaving_atom": 119}], "highest_filled_eV": -9.306, "lowest_empty_eV": 0.772}, "etchant_with_its_waters": {"molecules": "HF + 3 H₂O", "highest_filled_eV": -11.694}}, "mechanism": "associative: the centre takes a new group, and the bond breaks afterwards", "lowest_path_found": [{"point": "the reactants' complex", "molecules": "SiH₈N₃O⁺ + F⁻ + 3 H₂O", "free_energy_at_25_C_kJ_per_mol": {"ωB97M-V": -9.8, "PBE0-D3(BJ)": -16.7, "r²SCAN-D4": -18.2, "LC-ωPBE-D3(BJ)": -14.4, "CCSD(T)": -4.3, "ωB97M-V in C-PCM": -7.1}, "energy_without_thermal_terms_by_ωB97M-V_kJ_per_mol": -68.1, "centre": "Si2", "centre's_charge": 1.82, "centre's_neighbours": [{"atoms": "Si2–N5", "group": "NH₂, which leaves", "length_ang": 1.685, "bond_order": 0.88, "charge": -1.05, "hydrogen_bonds_accepted": 0}, {"atoms": "Si2–N1", "group": "NH₂", "length_ang": 1.694, "bond_order": 0.86, "charge": -1.06, "hydrogen_bonds_accepted": 0, "angle_from_the_leaving_atom": 110}, {"atoms": "Si2–N3", "group": "NH₃", "length_ang": 1.839, "bond_order": 0.54, "charge": -0.82, "hydrogen_bonds_accepted": 0, "angle_from_the_leaving_atom": 113}, {"atoms": "Si2–O4", "group": "OH", "length_ang": 1.622, "bond_order": 0.81, "charge": -0.95, "hydrogen_bonds_accepted": 0, "angle_from_the_leaving_atom": 107}]}, {"point": "saddle 1", "what": "Between the two ends of its descents, Si2–F6 forms.", "unstable_mode_per_cm": "87i", "that_mode_mostly_changes": ["Si2–F6"], "free_energy_at_25_C_kJ_per_mol": {"ωB97M-V": 10.1, "PBE0-D3(BJ)": 12.3, "r²SCAN-D4": 6.2, "LC-ωPBE-D3(BJ)": 9.7, "CCSD(T)": 15.6, "ωB97M-V in C-PCM": 21.7}, "energy_without_thermal_terms_by_ωB97M-V_kJ_per_mol": -44.7, "centre": "Si2", "centre's_charge": 1.83, "centre's_neighbours": [{"atoms": "Si2–N5", "group": "NH₂, which leaves", "length_ang": 1.707, "bond_order": 0.81, "charge": -1.02, "hydrogen_bonds_accepted": 1}, {"atoms": "Si2–N1", "group": "NH₂", "length_ang": 1.689, "bond_order": 0.87, "charge": -1.05, "hydrogen_bonds_accepted": 0, "angle_from_the_leaving_atom": 128}, {"atoms": "Si2–N3", "group": "NH₃", "length_ang": 1.846, "bond_order": 0.53, "charge": -0.79, "hydrogen_bonds_accepted": 0, "angle_from_the_leaving_atom": 107}, {"atoms": "Si2–O4", "group": "OH", "length_ang": 1.649, "bond_order": 0.75, "charge": -0.91, "hydrogen_bonds_accepted": 0, "angle_from_the_leaving_atom": 102}, {"atoms": "Si2–F6", "group": "F", "length_ang": 2.591, "bond_order": 0.1, "charge": -0.71, "hydrogen_bonds_accepted": 2, "angle_from_the_leaving_atom": 77}]}, {"point": "intermediate 1", "what": "an adduct", "molecules": "SiH₈N₃OF + 3 H₂O", "free_energy_at_25_C_kJ_per_mol": {"ωB97M-V": -50.4, "PBE0-D3(BJ)": -50.6, "r²SCAN-D4": -54.6, "LC-ωPBE-D3(BJ)": -52.2, "CCSD(T)": -51.0, "ωB97M-V in C-PCM": -43.2}, "energy_without_thermal_terms_by_ωB97M-V_kJ_per_mol": -116.0, "note": "It's the same molecule as intermediate 2, but for its conformer and any protons away from the centre, with a like group named as the one that leaves. So no saddle need be crossed between them.", "centre": "Si2", "centre's_charge": 1.82, "centre's_neighbours": [{"atoms": "Si2–N5", "group": "NH₂, which leaves", "length_ang": 1.749, "bond_order": 0.74, "charge": -1.01, "hydrogen_bonds_accepted": 1}, {"atoms": "Si2–N1", "group": "NH₂", "length_ang": 1.747, "bond_order": 0.74, "charge": -1.02, "hydrogen_bonds_accepted": 1, "angle_from_the_leaving_atom": 122}, {"atoms": "Si2–N3", "group": "NH₃", "length_ang": 1.984, "bond_order": 0.42, "charge": -0.78, "hydrogen_bonds_accepted": 0, "angle_from_the_leaving_atom": 89}, {"atoms": "Si2–O4", "group": "OH", "length_ang": 1.683, "bond_order": 0.7, "charge": -0.92, "hydrogen_bonds_accepted": 0, "angle_from_the_leaving_atom": 121}, {"atoms": "Si2–F6", "group": "F", "length_ang": 1.717, "bond_order": 0.49, "charge": -0.66, "hydrogen_bonds_accepted": 0, "angle_from_the_leaving_atom": 92}]}, {"point": "intermediate 2", "what": "an adduct", "molecules": "SiH₈N₃OF + 3 H₂O", "free_energy_at_25_C_kJ_per_mol": {"ωB97M-V": -47.5, "PBE0-D3(BJ)": -49.6, "r²SCAN-D4": -54.0, "LC-ωPBE-D3(BJ)": -48.0, "CCSD(T)": -47.0, "ωB97M-V in C-PCM": -42.7}, "energy_without_thermal_terms_by_ωB97M-V_kJ_per_mol": -121.3, "note": "It's the same molecule as intermediate 1, but for its conformer and any protons away from the centre, with a like group named as the one that leaves. So no saddle need be crossed between them.", "centre": "Si2", "centre's_charge": 1.82, "centre's_neighbours": [{"atoms": "Si2–N5", "group": "NH₃, which leaves", "length_ang": 1.985, "bond_order": 0.42, "charge": -0.78, "hydrogen_bonds_accepted": 0}, {"atoms": "Si2–N1", "group": "NH₂", "length_ang": 1.748, "bond_order": 0.74, "charge": -1.01, "hydrogen_bonds_accepted": 1, "angle_from_the_leaving_atom": 89}, {"atoms": "Si2–N3", "group": "NH₂", "length_ang": 1.752, "bond_order": 0.74, "charge": -1.01, "hydrogen_bonds_accepted": 1, "angle_from_the_leaving_atom": 89}, {"atoms": "Si2–O4", "group": "OH", "length_ang": 1.685, "bond_order": 0.7, "charge": -0.93, "hydrogen_bonds_accepted": 0, "angle_from_the_leaving_atom": 86}, {"atoms": "Si2–F6", "group": "F", "length_ang": 1.718, "bond_order": 0.49, "charge": -0.66, "hydrogen_bonds_accepted": 0, "angle_from_the_leaving_atom": 179}]}, {"point": "saddle 2", "what": "Between the two ends of its descents, Si2–N5 breaks.", "unstable_mode_per_cm": "101i", "that_mode_mostly_changes": ["Si2–N5"], "free_energy_at_25_C_kJ_per_mol": {"ωB97M-V": -33.9, "PBE0-D3(BJ)": -31.8, "r²SCAN-D4": -37.4, "LC-ωPBE-D3(BJ)": -28.5, "CCSD(T)": -33.9, "ωB97M-V in C-PCM": -30.2}, "energy_without_thermal_terms_by_ωB97M-V_kJ_per_mol": -82.9, "centre": "Si2", "centre's_charge": 1.9, "centre's_neighbours": [{"atoms": "Si2–N5", "group": "NH₃, which leaves", "length_ang": 3.088, "bond_order": 0.06, "charge": -0.87, "hydrogen_bonds_accepted": 0}, {"atoms": "Si2–N1", "group": "NH₂", "length_ang": 1.726, "bond_order": 0.76, "charge": -1.03, "hydrogen_bonds_accepted": 1, "angle_from_the_leaving_atom": 75}, {"atoms": "Si2–N3", "group": "NH₂", "length_ang": 1.718, "bond_order": 0.78, "charge": -1.03, "hydrogen_bonds_accepted": 1, "angle_from_the_leaving_atom": 73}, {"atoms": "Si2–O4", "group": "OH", "length_ang": 1.626, "bond_order": 0.79, "charge": -0.93, "hydrogen_bonds_accepted": 0, "angle_from_the_leaving_atom": 82}, {"atoms": "Si2–F6", "group": "F", "length_ang": 1.632, "bond_order": 0.6, "charge": -0.6, "hydrogen_bonds_accepted": 0, "angle_from_the_leaving_atom": 175}], "other_imaginary_modes_counted_as_real_per_cm": ["52i"]}, {"point": "the products' complex", "molecules": "SiH₇N₂O₂F + NH₃ + 2 H₂O", "free_energy_at_25_C_kJ_per_mol": {"ωB97M-V": -93.1, "PBE0-D3(BJ)": -90.5, "r²SCAN-D4": -100.1, "LC-ωPBE-D3(BJ)": -91.3, "CCSD(T)": -93.1, "ωB97M-V in C-PCM": -91.2}, "energy_without_thermal_terms_by_ωB97M-V_kJ_per_mol": -160.3, "centre": "Si2", "centre's_charge": 1.86, "centre's_neighbours": [{"atoms": "Si2–N5", "group": "NH₃, which leaves", "length_ang": 3.869, "bond_order": 0, "charge": -0.83, "hydrogen_bonds_accepted": 1}, {"atoms": "Si2–N1", "group": "NH₃", "length_ang": 1.977, "bond_order": 0.41, "charge": -0.78, "hydrogen_bonds_accepted": 0}, {"atoms": "Si2–N3", "group": "NH₂", "length_ang": 1.75, "bond_order": 0.72, "charge": -1.02, "hydrogen_bonds_accepted": 1}, {"atoms": "Si2–O4", "group": "OH", "length_ang": 1.657, "bond_order": 0.75, "charge": -0.96, "hydrogen_bonds_accepted": 0}, {"atoms": "Si2–F6", "group": "F", "length_ang": 1.72, "bond_order": 0.49, "charge": -0.66, "hydrogen_bonds_accepted": 0}, {"atoms": "Si2–O7", "group": "OH", "length_ang": 1.684, "bond_order": 0.69, "charge": -0.93, "hydrogen_bonds_accepted": 0}]}], "barrier": {"at_25_C_kJ_per_mol": {"ωB97M-V": 19.8, "PBE0-D3(BJ)": 29.0, "r²SCAN-D4": 24.4, "LC-ωPBE-D3(BJ)": 24.2, "CCSD(T)": 19.9, "ωB97M-V in C-PCM": 28.8}, "range_over_the_methods_kJ_per_mol": 9.2, "that_range_as_percent_of_ωB97M-V's_barrier": 46, "by_ωB97M-V_it_runs": "from the reactants' complex to saddle 1", "its_parts_by_ωB97M-V_kJ_per_mol": {"energy_in_a_vacuum": 30.9, "the_continuum": -7.6, "zero_point_energy": -0.1, "thermal_enthalpy": 0.3, "minus_T_times_entropy": -3.7}, "the_same_rise_by_the_structures'_B3LYP-D4_kJ_per_mol": 34.4}, "rates": [{"celsius": 25, "barrier_by_ωB97M-V_kJ_per_mol": 19.8, "log10_of_the_rate_per_second_with_1_mol_per_L_of_etchant": {"ωB97M-V": 9.3, "PBE0-D3(BJ)": 7.7, "r²SCAN-D4": 8.5, "LC-ωPBE-D3(BJ)": 8.6, "CCSD(T)": 9.3, "ωB97M-V in C-PCM": 7.7}, "log10_of_the_dilute_rate_constant_from_the_separate_reactants_by_ωB97M-V_L_per_mol_s": "so high that the reactants' meeting would limit it"}, {"celsius": 80, "barrier_by_ωB97M-V_kJ_per_mol": 19.3, "log10_of_the_rate_per_second_with_1_mol_per_L_of_etchant": {"ωB97M-V": 10.0, "PBE0-D3(BJ)": 8.7, "r²SCAN-D4": 9.3, "LC-ωPBE-D3(BJ)": 9.4, "CCSD(T)": 9.3, "ωB97M-V in C-PCM": 8.4}}], "another_path": {"mechanism": "associative: the centre takes a new group, and the bond breaks afterwards", "points": ["the reactants' complex", {"point": "saddle 3", "what": "Between the two ends of its descents, Si2–F6 forms.", "unstable_mode_per_cm": "85i", "that_mode_mostly_changes": ["Si2–F6"], "free_energy_at_25_C_kJ_per_mol": {"ωB97M-V": 10.3, "PBE0-D3(BJ)": 13.2, "r²SCAN-D4": 6.7, "LC-ωPBE-D3(BJ)": 9.3, "CCSD(T)": 16.4, "ωB97M-V in C-PCM": 19.2}, "energy_without_thermal_terms_by_ωB97M-V_kJ_per_mol": -43.3, "centre": "Si2", "centre's_charge": 1.83, "centre's_neighbours": [{"atoms": "Si2–N5", "group": "NH₃, which leaves", "length_ang": 1.841, "bond_order": 0.53, "charge": -0.79, "hydrogen_bonds_accepted": 0}, {"atoms": "Si2–N1", "group": "NH₂", "length_ang": 1.698, "bond_order": 0.85, "charge": -1.05, "hydrogen_bonds_accepted": 0, "angle_from_the_leaving_atom": 105}, {"atoms": "Si2–N3", "group": "NH₂", "length_ang": 1.689, "bond_order": 0.85, "charge": -1.05, "hydrogen_bonds_accepted": 0, "angle_from_the_leaving_atom": 109}, {"atoms": "Si2–O4", "group": "OH", "length_ang": 1.655, "bond_order": 0.74, "charge": -0.92, "hydrogen_bonds_accepted": 0, "angle_from_the_leaving_atom": 103}, {"atoms": "Si2–F6", "group": "F", "length_ang": 2.58, "bond_order": 0.1, "charge": -0.71, "hydrogen_bonds_accepted": 2, "angle_from_the_leaving_atom": 71}]}, "intermediate 2", "saddle 2", "the products' complex"], "barrier_at_25_C_kJ_per_mol": {"ωB97M-V": 20.0, "PBE0-D3(BJ)": 29.9, "r²SCAN-D4": 24.9, "LC-ωPBE-D3(BJ)": 23.7, "CCSD(T)": 20.7, "ωB97M-V in C-PCM": 26.4}}, "ways_into_side_wells": [{"from": "intermediate 1", "to": "an adduct", "point": "saddle 4", "what": "Between the two ends of its descents, H18 moves from O7 to N5.", "unstable_mode_per_cm": "1025i", "that_mode_mostly_changes": ["O7–H18", "N5–H18"], "free_energy_at_25_C_kJ_per_mol": {"ωB97M-V": -16.9, "PBE0-D3(BJ)": -23.9, "r²SCAN-D4": -34.9, "LC-ωPBE-D3(BJ)": -20.1, "CCSD(T)": -15.3, "ωB97M-V in C-PCM": -12.5}, "energy_without_thermal_terms_by_ωB97M-V_kJ_per_mol": -83.9, "centre": "Si2", "centre's_charge": 1.83, "centre's_neighbours": [{"atoms": "Si2–N5", "group": "NH₂, which leaves", "length_ang": 1.855, "bond_order": 0.58, "charge": -0.89, "hydrogen_bonds_accepted": 1}, {"atoms": "Si2–N1", "group": "NH₂", "length_ang": 1.726, "bond_order": 0.79, "charge": -1.03, "hydrogen_bonds_accepted": 1, "angle_from_the_leaving_atom": 93}, {"atoms": "Si2–N3", "group": "NH₃", "length_ang": 2.0, "bond_order": 0.41, "charge": -0.76, "hydrogen_bonds_accepted": 0, "angle_from_the_leaving_atom": 177}, {"atoms": "Si2–O4", "group": "OH", "length_ang": 1.657, "bond_order": 0.74, "charge": -0.94, "hydrogen_bonds_accepted": 0, "angle_from_the_leaving_atom": 96}, {"atoms": "Si2–F6", "group": "F", "length_ang": 1.658, "bond_order": 0.56, "charge": -0.61, "hydrogen_bonds_accepted": 0, "angle_from_the_leaving_atom": 93}], "other_changing_bonds": [{"atoms": "N5–H18", "length_ang": 1.287, "bond_order": 0.45}, {"atoms": "O7–H18", "length_ang": 1.232, "bond_order": 0.42}]}, {"from": "an adduct", "to": "an adduct", "point": "saddle 5", "what": "Between the two ends of its descents, H14 moves from O4 to O9.", "unstable_mode_per_cm": "781i", "that_mode_mostly_changes": ["O9–H14", "O4–H14"], "free_energy_at_25_C_kJ_per_mol": {"ωB97M-V": -34.1, "PBE0-D3(BJ)": -37.9, "r²SCAN-D4": -49.8, "LC-ωPBE-D3(BJ)": -36.6, "CCSD(T)": -31.8, "ωB97M-V in C-PCM": -28.7}, "energy_without_thermal_terms_by_ωB97M-V_kJ_per_mol": -95.3, "centre": "Si2", "centre's_charge": 1.82, "centre's_neighbours": [{"atoms": "Si2–N5", "group": "NH₃, which leaves", "length_ang": 1.955, "bond_order": 0.45, "charge": -0.77, "hydrogen_bonds_accepted": 0}, {"atoms": "Si2–N1", "group": "NH₃", "length_ang": 1.983, "bond_order": 0.42, "charge": -0.76, "hydrogen_bonds_accepted": 0, "angle_from_the_leaving_atom": 172}, {"atoms": "Si2–N3", "group": "NH₂", "length_ang": 1.714, "bond_order": 0.82, "charge": -1.06, "hydrogen_bonds_accepted": 0, "angle_from_the_leaving_atom": 90}, {"atoms": "Si2–O4", "group": "OH", "length_ang": 1.611, "bond_order": 0.88, "charge": -1.06, "hydrogen_bonds_accepted": 0, "angle_from_the_leaving_atom": 95}, {"atoms": "Si2–F6", "group": "F", "length_ang": 1.661, "bond_order": 0.54, "charge": -0.62, "hydrogen_bonds_accepted": 0, "angle_from_the_leaving_atom": 87}], "other_changing_bonds": [{"atoms": "O4–H14", "length_ang": 1.205, "bond_order": 0.43}, {"atoms": "O9–H14", "length_ang": 1.215, "bond_order": 0.43}]}], "net_reaction": {"about": "That bond's reaction with the neutral reagent, between separate molecules in the continuum with no explicit water, each at 1 mol/L but for water, which is pure. Against eight measured equilibria, ωB97M-V's net reactions are 28 kJ/mol (109%) too favourable for the four in which HF replaces a borate's OH, and 6 (47%) off on average for the rest. Against the NBS tables (Wagman et al., J. Phys. Chem. Ref. Data 11, Suppl. 2, 1982), ωB97M-V in SMD hydrates a lone HF 14 kJ/mol (43%) too weakly, and a water 4 kJ/mol (16%) too strongly, which by itself makes the side with HF too high.", "smiles": "F + N[Si](N)(N)O >> N + N[Si](N)(O)F", "free_energy_at_25_C_kJ_per_mol": {"ωB97M-V": -93.7, "PBE0-D3(BJ)": -89.7, "r²SCAN-D4": -97.8, "LC-ωPBE-D3(BJ)": -90.5, "CCSD(T)": -92.8, "ωB97M-V in C-PCM": -95.4}, "energy_without_thermal_terms_by_ωB97M-V_kJ_per_mol": -90.4}, "other_saddles_or_held_points": {"about": "These are the structures' own B3LYP-D4 energies, with no thermal terms, above the reactants' complex. None is on the paths above.", "list": [{"between": ["an adduct", "an adduct"], "is_a_saddle": true, "energy_kJ_per_mol": -23.7, "changing_bonds_ang": ["N–H 1.29", "O–H 1.23"]}, {"between": ["an adduct", "an adduct"], "is_a_saddle": true, "energy_kJ_per_mol": -14.2, "changing_bonds_ang": ["O–H 1.19", "O–H 1.24"]}, {"between": ["the products' complex", "an adduct"], "is_a_saddle": true, "energy_kJ_per_mol": -0.8, "changing_bonds_ang": ["Si–N 2.86"]}, {"between": ["the products' complex", "an adduct"], "is_a_saddle": true, "energy_kJ_per_mol": 7.1, "changing_bonds_ang": ["Si–N 2.92"]}, {"between": ["an adduct", "an adduct"], "is_a_saddle": true, "energy_kJ_per_mol": 9.0, "changing_bonds_ang": ["N–H 1.28", "F–H 1.16"]}, {"between": ["an adduct", "an adduct"], "is_a_saddle": true, "energy_kJ_per_mol": 18.7, "changing_bonds_ang": ["Si–F 2.57"]}, {"between": ["an adduct", "an adduct"], "is_a_saddle": true, "energy_kJ_per_mol": 30.6, "changing_bonds_ang": ["F–H 1.41", "O–H 1.17", "O–H 1.25", "O–H 1.04"]}, {"between": ["the reactants' complex", "an adduct"], "is_a_saddle": true, "energy_kJ_per_mol": 47.8, "changing_bonds_ang": ["Si–O 2.45"]}]}, "starts_in_the_search": 8562, "series": ["Si–NH₂, with NH₂ or OH on the centre, in which what changes is the number of OH groups on the centre", "Si(NH₂)₂(OH)–NH₂ with each etchant"], "structures_ang": {"the separate cluster": ["N 0.001 1.604 -0.238", "Si 0.127 -0.075 0.105", "N -1.036 -0.932 1.031", "N 0.137 -0.829 -1.426", "O 1.470 -0.211 1.086", "H -0.708 1.931 -0.892", "H 0.132 2.283 0.509", "H -1.070 -0.804 2.040", "H -1.974 -1.060 0.658", "H 0.073 -1.840 -1.516", "H 0.624 -0.414 -2.216", "H 2.225 0.349 0.857"], "the reactants' complex": ["N -1.924 -1.774 -1.082", "Si -1.440 -0.654 0.093", "N -0.621 0.627 -0.942", "O -0.310 -1.012 1.201", "N -2.786 -0.076 0.924", "F 2.104 -1.240 0.531", "O 2.854 1.147 1.208", "O 1.723 -0.643 -1.969", "O 0.567 2.559 0.761", "H -2.540 -2.547 -0.838", "H -1.324 -2.015 -1.869", "H -1.250 1.044 -1.637", "H 0.196 0.224 -1.460", "H 0.664 -1.131 0.941", "H -3.681 0.088 0.472", "H -2.714 0.383 1.828", "H 2.606 0.205 0.984", "H 1.400 2.072 0.993", "H 3.146 1.122 2.132", "H 1.549 -1.455 -2.469", "H 1.947 -0.944 -1.045", "H -0.238 1.402 -0.349", "H 0.072 2.619 1.592"], "saddle 1": ["N -2.133 1.097 -0.403", "Si -0.455 1.271 -0.489", "N 0.133 0.119 -1.806", "O -0.134 2.762 -1.115", "N 0.673 1.175 0.789", "F -0.720 -1.178 0.314", "O 1.470 -2.550 0.208", "O -1.757 -1.058 2.689", "O 2.867 -0.243 -0.516", "H -2.548 0.263 0.002", "H -2.727 1.918 -0.314", "H 1.162 0.014 -1.789", "H -0.147 0.402 -2.752", "H -0.704 3.107 -1.818", "H 0.933 2.056 1.232", "H 0.529 0.448 1.487", "H 0.606 -2.052 0.301", "H 2.302 0.369 0.007", "H 1.677 -2.872 1.097", "H -1.363 -1.140 1.776", "H -1.911 -1.969 2.977", "H 2.505 -1.126 -0.269", "H -0.258 -0.813 -1.607"], "intermediate 1": ["N 0.207 1.002 1.092", "Si 0.395 0.822 -0.636", "N -1.299 -0.210 -0.654", "O -0.410 1.923 -1.622", "N 1.217 -0.557 -1.330", "F 1.837 1.754 -0.626", "O -1.560 3.169 1.533", "O -0.942 -2.497 1.197", "O 1.776 -2.245 0.829", "H 1.046 1.271 1.604", "H -0.283 0.278 1.615", "H -1.569 -0.497 -1.599", "H -2.076 0.353 -0.297", "H 2.224 -3.033 0.485", "H 0.690 -1.204 -1.915", "H 0.134 2.684 -1.868", "H -0.928 2.420 1.356", "H -1.768 3.520 0.654", "H 2.110 -0.359 -1.779", "H 0.043 -2.514 1.105", "H -1.257 -1.066 -0.072", "H 1.652 -1.647 0.036", "H -1.237 -3.368 0.893"], "intermediate 2": ["N 0.298 -1.684 -0.431", "Si -0.689 -0.463 -1.201", "N -1.361 0.857 -0.266", "O -0.850 -0.455 -2.878", "N 0.955 0.611 -1.489", "F -2.115 -1.392 -0.967", "O 2.389 1.184 1.044", "O -1.240 0.674 2.530", "O 1.013 -0.901 2.187", "H 1.257 -1.806 -0.754", "H 0.739 -1.232 1.289", "H -2.379 0.909 -0.286", "H -0.988 1.794 -0.407", "H -1.629 -0.937 -3.190", "H 0.753 1.484 -1.985", "H 1.445 0.866 -0.612", "H -0.135 -2.602 -0.337", "H 1.936 0.456 1.542", "H 2.085 2.000 1.468", "H 1.634 0.111 -2.071", "H -2.047 0.212 2.801", "H -1.289 0.715 1.531", "H 0.219 -0.399 2.483"], "saddle 2": ["N -0.191 -0.883 1.017", "Si -1.102 -0.679 -0.435", "N -2.107 0.714 -0.423", "O -0.241 -0.969 -1.783", "N 0.768 1.775 -0.309", "F -2.193 -1.892 -0.460", "O 2.412 -0.563 -1.927", "O -3.047 1.220 2.213", "O 2.601 -0.912 0.750", "H -0.368 -1.763 1.506", "H 1.608 -0.933 0.858", "H -2.961 0.649 -0.980", "H -1.616 1.581 -0.639", "H 0.737 -0.793 -1.837", "H 0.604 2.758 -0.535", "H 1.195 1.761 0.619", "H -0.279 -0.123 1.692", "H 2.849 -1.268 -2.429", "H 2.627 -0.742 -0.975", "H 1.485 1.446 -0.959", "H -2.960 0.382 2.690", "H -2.723 1.019 1.297", "H 2.906 -1.781 1.049"], "the products' complex": ["N 0.787 1.456 0.633", "Si 0.269 -0.228 -0.263", "N -1.008 -0.429 0.917", "O 1.814 -0.763 0.005", "N 2.580 -3.294 -0.741", "F -0.235 -1.643 -1.102", "O -0.019 0.744 -1.608", "O -3.156 1.196 0.200", "O -1.503 3.374 0.509", "H 1.575 1.889 0.143", "H 0.027 2.157 0.652", "H -1.387 -1.372 1.001", "H -2.412 0.556 0.403", "H -1.743 3.807 1.342", "H 2.005 -4.010 -0.289", "H -2.171 2.655 0.393", "H 1.096 1.309 1.598", "H 2.488 -3.443 -1.749", "H 3.551 -3.508 -0.502", "H -3.376 1.040 -0.731", "H -0.874 -0.043 1.851", "H -0.350 0.247 -2.369", "H 2.043 -1.695 -0.292"], "saddle 3": ["N 0.840 0.672 -2.189", "Si 0.388 -0.588 -1.144", "N 1.136 -1.055 0.297", "O 0.449 -1.986 -2.027", "N -1.414 -0.354 -0.847", "F 0.046 1.489 0.348", "O 2.452 2.421 0.639", "O -2.257 -1.505 1.632", "O -0.933 0.683 2.587", "H 1.521 0.482 -2.922", "H 0.924 1.618 -1.829", "H 1.719 -1.887 0.325", "H 1.339 -0.394 1.039", "H 0.172 -1.954 -2.954", "H -1.989 -0.583 -1.666", "H -1.763 -0.915 -0.036", "H -1.748 -2.289 1.888", "H 1.530 2.058 0.524", "H 3.023 1.774 0.201", "H -1.796 -0.745 2.074", "H -1.512 1.379 2.929", "H -1.574 0.631 -0.600", "H -0.553 1.046 1.732"], "saddle 4": ["N 1.388 1.004 0.676", "Si -0.324 0.847 0.821", "N -0.480 2.800 0.419", "O -1.356 0.643 -0.460", "N -0.221 -0.952 1.264", "F -1.083 1.232 2.244", "O 0.544 -2.394 -0.651", "O -1.879 -1.848 -1.527", "O 1.941 -0.418 -1.884", "H 1.855 1.908 0.669", "H 1.998 0.298 1.083", "H -0.010 3.395 1.109", "H -1.463 3.089 0.405", "H -1.561 -0.263 -0.794", "H 0.368 -1.111 2.086", "H -1.140 -1.325 1.517", "H -0.095 3.044 -0.498", "H 0.211 -1.714 0.321", "H 0.841 -3.260 -0.339", "H -1.889 -1.767 -2.493", "H -0.967 -2.197 -1.297", "H 1.816 0.220 -1.150", "H 1.507 -1.232 -1.520"], "saddle 5": ["N -2.059 1.522 -1.585", "Si -0.958 0.700 -0.155", "N -0.537 2.265 0.402", "O -0.173 -0.200 -1.237", "N -0.095 -0.099 1.406", "F -2.380 0.052 0.407", "O 0.199 -3.113 1.010", "O 2.901 -0.035 0.925", "O 1.648 -1.706 -0.718", "H -2.529 0.794 -2.130", "H -2.791 2.152 -1.241", "H -0.750 3.123 -0.099", "H 0.095 2.433 1.179", "H 0.738 -0.951 -0.999", "H -0.482 0.239 2.292", "H -0.195 -1.125 1.405", "H -1.491 2.057 -2.250", "H 0.771 -2.701 0.301", "H -0.543 -3.513 0.533", "H 0.921 0.081 1.423", "H 3.142 0.759 0.425", "H 2.544 -0.673 0.241", "H 2.025 -2.060 -1.535"]}, "run_times": ["search by a learned potential (OrbMol-v2) plus a model of solvation, 4 runs (11 to 23 atoms): 99 to 933 s each on 16 vCPUs (AMD EPYC, Intel Xeon).", "convergence of saddles, with the descents to their ends, by B3LYP-D4 in C-PCM water, in PySCF, 13 runs (23 atoms): 93 to 489 s each on 8 vCPUs (AMD EPYC).", "relaxation of the lowest candidates by B3LYP-D4 in C-PCM water, in PySCF, 4 runs (23 atoms): 207 to 370 s each on 8 vCPUs (AMD EPYC, Intel Xeon).", "vibrations by B3LYP-D4 in C-PCM water, in PySCF, 9 runs (23 atoms): 320 to 571 s each on 16 vCPUs (AMD EPYC, Intel Xeon).", "def2-TZVPD single points in PySCF, in four functionals in SMD water, and in ωB97M-V also in C-PCM and a vacuum, 20 runs (2 to 23 atoms): 11 to 666 s each on 4 vCPUs (AMD EPYC, Intel Xeon).", "relaxation of the lowest candidates by B3LYP-D4 in C-PCM water, in PySCF, 9 runs (2 to 12 atoms): 12 to 146 s each on 4 vCPUs (AMD EPYC, Intel Xeon).", "vibrations by B3LYP-D4 in C-PCM water, in PySCF, 6 runs (2 to 12 atoms): 7 to 191 s each on 4 vCPUs (AMD EPYC, Intel Xeon).", "search by a learned potential (OrbMol-v2) plus a model of solvation, 3 runs (2 to 10 atoms): 11 to 41 s each on 4 vCPUs (AMD EPYC)."]}